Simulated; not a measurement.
{"formula": "LaGaO2S", "space_group": "P4mm", "property": "refractive index and optical absorption", "method": {"name": "r²SCAN by independent particles, moved to HSE06's gap, without excitons, local fields, phonons or spin–orbit coupling", "program": "dft", "known_error": "In our tests on 54 crystals with direct gaps over 1.2 eV, it missed the refractive index measured below the gap by 3% on average, while Abbe numbers were about a quarter too high, and absorption near the edge was often only half the measured."}, "notes": ["r²SCAN misplaces the f levels of La, so the transitions from or to them are unreliable.", "The onsets share the error of HSE06's gap. In our tests on 150 semiconductors to which it gave 1 to 4 eV, HSE06 missed the measured gap by 0.3 eV on average, and was up to about 1 eV too narrow in ionic ones.", "The remaining notes are on the crystal's structure and ground state.", "The gap in r²SCAN is typically 20 to 30% too narrow, by our tests."], "caution": "Some of these results are doubtful; see the notes after them.", "values": {"refractive_index_at_long_wavelengths": 2.16, "electronic_permittivity": 4.66, "refractive_index_at_589_nm": 2.23, "refractive_index_at_589_nm_by_polarisation": {"across c": 2.21, "along c": 2.28}, "birefringence_at_long_wavelengths": 0.051, "birefringence_at_589_nm": 0.069, "abbe_number": null, "onset_of_direct_absorption_at_1_per_μm_eV": 3.07, "onset_above_band_gap_eV": 0.52, "onset_of_direct_absorption_at_10_per_μm_eV": 4.67, "direct_absorption_at_589_nm_per_μm": 0, "efficiency_of_an_ideal_solar_cell_0.5_μm_thick_by_direct_absorption_percent": 6.9}, "structure": {"cell": {"a": 3.858, "c": 5.664}, "sites": [["La", "1a", 0, 0, 0], ["Ga", "1b", 0.5, 0.5, 0.3632], ["O", "2c", 0.5, 0, 0.2541], ["S", "1b", 0.5, 0.5, 0.7605]], "relaxed_in": "r²SCAN", "starting_structure": "a calculated one from the Open Quantum Materials Database"}, "ground_state": {"method": "r²SCAN", "program": "dft", "energy_above_hull_meV_per_atom": 80, "magnetic_order": "none"}, "notes_on_the_results": {"notes": ["Every transition is moved up by 0.72 eV, which makes the least direct gap 2.54 eV, as in HSE06. That is also its band gap.", "The transition across r²SCAN's least direct gap, at Γ, is weak: its Kane energy 2|p|²/m is 0.99 eV, as a mean over polarisations (1.5 across c and 0.00 along c). That is summed over the 2 transitions within about 0.03 eV of the lowest. The first transition at that point whose mean Kane energy is 1 eV or more lies 0.56 eV higher.", "Direct absorption that is under 1 per μm, but can still matter in a thick piece, begins at the least direct gap of 2.54 eV.", "Some polarisation reaches 1 per μm at 2.70 eV, and at 3.10 eV all of them do, a spread of 0.41 eV. By axis, it is first reached at 2.70 eV across c and 3.10 eV along c.", "Up to 10 eV, the mean ε₂, smoothed by 0.1 eV, has peaks of 6.7 at 6.8 eV and 6.8 at 9.0 eV.", "The mean index rises by 0.0788 from 656 to 486 nm, for an Abbe number of 15.7, which doesn't count, since the crystal absorbs at or near those wavelengths.", "Sunlight (AM1.5G) offers 5.7 mA/cm² above the band gap of 2.54 eV, of which a film 500 nm thick on a mirror, with no reflection at its front, absorbs 3.4. With only the radiative loss of a perfect absorber with that gap, a film's efficiency would be 6.9%.", "Spin–orbit coupling, which is left out, narrows the band gap by 0.06 eV, and may move the onsets by as much."]}, "run_times": {"this_property": ["HSE06 single point with band energies (5 atoms, 108 k-points, bands at 2 k-points): 11 s on 16 vCPUs (AMD EPYC).", "r²SCAN single point with independent-particle optics, 2 runs (5 atoms, 245 k-points): 9 s (1 k-point for the optics, 21 empty bands) and 88 s (30 empty bands, k·p interpolation between the k-points) on 4 vCPUs (AMD EPYC).", "Together these used 9.4 vCPU-minutes."]}}